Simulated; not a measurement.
{"material": "amorphous SrTiO₃", "defect": "interstitial Al", "method": "These results are calculated by density functional theory, in the hybrid HSE06 unless a key names another functional. The film is modelled by 6 periodic cells, with no surface, which were chosen from 8 for a low energy and a wide gap. First the learned potential PET-MAD-S 1.6 quenched them from the melt at about 60 K/ps, with springs to keep hot anions from pairing. r²SCAN then aged each by keeping whichever of over 100 local disturbances lowered it, and r²SCAN+rVV10 relaxed it to zero stress. Plain r²SCAN then relaxed its atoms once more. Each site is a random hollow of a cell. The film only relaxes about the defect, and isn't melted or annealed with it, so an impurity that was there during growth may be bonded otherwise. The search can move the defect by a bond or more, and to another place at each charge. Our plane-wave PAW DFT code relaxed each charge at fixed volume and spin, first in r²SCAN (500 eV) from distorted starts and from the neighbouring charges' structures, and then in HSE06 (450 eV) from the best of those, at Γ. Spin–orbit coupling and zero-point motion are left out. Charged cells have Kumagai and Oba's correction, and vertical levels that of Gake et al., both in our own code, with the film's dielectric constants from perturbation theory in r²SCAN, at Γ in one to three of its cells. A carrier that is trapped away from the defect gets a point charge of its own, even in a neutral cell. Where such a neutral has one pair and no spin, the defect's point charge is shifted by the dipole of the ions' moves. With a distant carrier the correction is rough, and can be off by more than the error stated below.", "known_error": "In our tests, mostly on vacancies, H and main-group guests in oxides and nitrides, a site's thermodynamic level in HSE06 moved by 0.05 eV in VASP at the same structures (root mean square), by 0.2 in a cell four times as large, and by 0.2 with 60% more starts, which moved a mean of six sites by 0.1. Most hardly moved, and a few by 1 eV or more. Those starts moved HSE06's vertical levels by 0.4 eV, and formation energies in both HSE06 and r²SCAN by 0.2, apart from two sites in Si₃N₄. Where we compared them, HSE06's gaps of such cells lay from about 1.5 eV under measured ones (SiO₂ and AlN) to about 1 over (Nb₂O₅), so whether a level near an edge is in a real film's gap isn't settled.", "check_against_measurements": "In HSE06, eleven vertical levels in amorphous oxides were 0.9 eV from measured absorption, photoemission and detrapping energies (root mean square), which misses our bar of 0.6, though an absorption also has the attraction that these leave out. The error in a change was 1.2 eV, against 2.1 for predicting none. HSE06's thermodynamic levels in two silicate glasses failed against redox potentials in melts: under 80% of pairs were in order, and changes were worse than predicting none. A melt compensates each charge and these cells don't, and the errors follow the defect's charge, by about 1 eV for each unit.", "definitions": "A level is the Fermi level at which two relaxed charges are equal in energy, whatever barrier lies between them. A vertical level keeps the atoms of its first charge, and has no attraction between electron and hole. Each method's edges are its own highest filled and lowest empty levels of the same cell with nothing added. They can be tail states, and they and the film's own traps can lie on the miscoordinated atoms that a fast quench leaves. U is the level at which a charge gains an electron less that at which it loses one. It is given only at sites where every carrier is on or beside the defect, and the spin on the Al changes in both steps with no bond between anions made or broken, so its mean needn't be the difference of the mean levels. A carrier counts as spread if under about half of it lies in a sphere of 15 atoms' volume. So small a cell can't hold a shallow, hydrogen-like state. A state with no unpaired electron is spin-restricted. Each method has its own state of each charge, which is the lowest that it found before any correction, except that one with a spread carrier has to be 0.7 eV lower to count, and one with a carrier trapped elsewhere 0.5 eV. Charges that weren't tried can be lower, as the film itself can trap further carriers. A bond is any contact within 0.45 Å of the covalent radii's sum that no third atom bridges at over 80°. But two cations, or two anions, that have two N or O neighbours in common count as bonded only if they share a filled orbital near the gap. Formation energies have the Fermi level at the method's own valence edge, and exchange atoms with fcc Al. They leave out what the glass itself gained, where undoing the defect shows a gain. If the Al held all the change, its formal valence would be the charge.", "charges_tried": ["+3", "+2", "+1"], "sites": 6, "levels": [{"charges": "+3/+2", "above_valence_edge_in_hse06_ev": {"mean": 3.52, "standard_deviation": 0.31, "sites": 6}, "below_conduction_edge_in_hse06_ev": {"mean": 1.28, "standard_deviation": 0.45, "sites": 6}, "above_valence_edge_by_site_in_hse06_ev": [3.74, 2.97, 3.82, 3.43, 3.48, 3.69], "above_valence_edge_where_all_carriers_are_on_or_beside_the_defect_in_hse06_ev": {"mean": 3.41, "standard_deviation": 0.43, "sites": 3}, "above_valence_edge_in_r2scan_ev": {"mean": 2.84, "standard_deviation": 0.22, "sites": 6}, "notes_on_hse06": ["At 3 of the 6 sites a carrier lies mainly on the film's atoms beyond the defect's first neighbours at charge +2, in a trap that the film has anyway or that the defect made.", "At 2 of the 6 sites the spin changes on the atoms beside the Al, and hardly on the Al itself."]}, {"charges": "+2/+1", "above_valence_edge_in_hse06_ev": {"mean": 3.73, "standard_deviation": 0.17, "sites": 6}, "below_conduction_edge_in_hse06_ev": {"mean": 1.08, "standard_deviation": 0.09, "sites": 6}, "above_valence_edge_by_site_in_hse06_ev": [3.69, 3.89, 3.49, 3.88, 3.82, 3.58], "above_valence_edge_where_all_carriers_are_on_or_beside_the_defect_in_hse06_ev": {"mean": 3.49, "sites": 1}, "above_valence_edge_in_r2scan_ev": {"mean": 3.12, "standard_deviation": 0.2, "sites": 6}, "notes_on_hse06": ["At 3 of the 6 sites a carrier lies mainly on the film's atoms beyond the defect's first neighbours at charge +2 and +1, in a trap that the film has anyway or that the defect made.", "At 2 of the 6 sites a carrier lies mainly on the film's atoms beyond the defect's first neighbours at charge +1, in a trap that the film has anyway or that the defect made."]}, {"charges": "+3/+1", "above_valence_edge_in_hse06_ev": {"mean": 3.62, "standard_deviation": 0.1, "sites": 6}, "below_conduction_edge_in_hse06_ev": {"mean": 1.18, "standard_deviation": 0.23, "sites": 6}, "above_valence_edge_by_site_in_hse06_ev": [3.72, 3.43, 3.66, 3.66, 3.65, 3.63], "above_valence_edge_where_all_carriers_are_on_or_beside_the_defect_in_hse06_ev": {"mean": 3.66, "sites": 1}, "above_valence_edge_in_r2scan_ev": {"mean": 2.98, "standard_deviation": 0.07, "sites": 6}, "notes_on_hse06": ["At 5 of the 6 sites a carrier lies mainly on the film's atoms beyond the defect's first neighbours at charge +1, in a trap that the film has anyway or that the defect made."]}], "vertical_levels": [{"from_charge": "+3", "to_charge": "+2", "above_valence_edge_in_hse06_ev": {"mean": 4.14, "sites": 1}, "below_conduction_edge_in_hse06_ev": {"mean": 0.86, "sites": 1}, "above_valence_edge_by_site_in_hse06_ev": [null, 4.14, null, null, null, null], "notes_on_hse06": ["At 5 of the 6 sites there is no value, as a carrier lay away from the defect, the orbital nearest the gap wasn't the defect's, the changed state wasn't found on it, or a calculation failed. Any mean leaves such sites out."]}, {"from_charge": "+2", "to_charge": "+3", "above_valence_edge_in_hse06_ev": {"mean": 1.68, "standard_deviation": 0.53, "sites": 3}, "below_conduction_edge_in_hse06_ev": {"mean": 3.13, "standard_deviation": 0.45, "sites": 3}, "above_valence_edge_by_site_in_hse06_ev": [null, 1.78, 1.11, 2.16, null, null], "notes_on_hse06": ["At 3 of the 6 sites there is no value, as a carrier lay away from the defect, the orbital nearest the gap wasn't the defect's, the changed state wasn't found on it, or a calculation failed. Any mean leaves such sites out."]}, {"from_charge": "+1", "to_charge": "+2", "above_valence_edge_in_hse06_ev": {"mean": 1.56, "sites": 1}, "below_conduction_edge_in_hse06_ev": {"mean": 3.07, "sites": 1}, "above_valence_edge_by_site_in_hse06_ev": [null, null, 1.56, null, null, null], "notes_on_hse06": ["At 5 of the 6 sites there is no value, as a carrier lay away from the defect, the orbital nearest the gap wasn't the defect's, the changed state wasn't found on it, or a calculation failed. Any mean leaves such sites out."]}], "u_by_charge_in_hse06_ev": {"+2": {"mean": -0.33, "sites": 1}}, "states_in_hse06": [{"charge": "+3", "sites_where_it_is_the_lowest_of_the_charges_tried_somewhere_in_the_gap": 6, "sites_by_unpaired_electrons": {"0": 6}, "bonds_of_the_added_Al": {"O": {"mean_number": 4.2, "mean_length_angstrom": 1.78}}, "formation_energy_in_r2scan_ev": {"mean": -8.51, "standard_deviation": 1.05, "sites": 6}}, {"charge": "+2", "sites_by_where_its_carriers_lie": {"some trapped elsewhere in the film": 3, "on or beside the defect": 3}, "sites_where_it_is_the_lowest_of_the_charges_tried_somewhere_in_the_gap": 3, "sites_by_unpaired_electrons": {"1": 6}, "sites_by_element_with_most_spin": {"Ti": 5, "Al": 1}, "the_guests_spin_and_bonds_are_of": "the 3 of these sites with no carrier elsewhere", "spin_on_the_added_Al_where_the_state_has_unpaired_electrons": {"mean": 0.19, "standard_deviation": 0.32, "sites": 3}, "bonds_of_the_added_Al": {"O": {"mean_number": 4.0, "mean_length_angstrom": 1.8}}, "formation_energy_in_r2scan_ev": {"mean": -5.67, "standard_deviation": 0.99, "sites": 6}}, {"charge": "+1", "sites_by_where_its_carriers_lie": {"some trapped elsewhere in the film": 5, "on or beside the defect": 1}, "sites_where_it_is_the_lowest_of_the_charges_tried_somewhere_in_the_gap": 6, "sites_by_unpaired_electrons": {"2": 5, "0": 1}, "sites_by_element_with_most_spin": {"Ti": 5}, "the_guests_spin_and_bonds_are_of": "the 1 of these sites with no carrier elsewhere", "bonds_of_the_added_Al": {"O": {"mean_number": 2.0, "mean_length_angstrom": 1.81}, "Sr": {"mean_number": 2.0, "mean_length_angstrom": 3.13}}, "formation_energy_in_r2scan_ev": {"mean": -2.55, "standard_deviation": 0.95, "sites": 6}}], "film": {"cells": 6, "atoms_in_a_cell": {"O": 63, "Sr": 21, "Ti": 21}, "atoms_of_all_its_cells_by_number_of_bonds_in_r2scan": {"O": {"2": 2, "3": 56, "4": 251, "5": 65, "6": 4}, "Sr": {"4": 1, "5": 1, "6": 40, "7": 49, "8": 28, "9": 6, "11": 1}, "Ti": {"4": 16, "5": 76, "6": 34}}, "density_in_r2scan_rvv10_g_per_cm3": 4.22, "static_dielectric_constant_in_r2scan": 15.33, "electronic_dielectric_constant_in_r2scan": 3.77, "gap_in_hse06_ev": 4.81, "gap_in_r2scan_ev": 3.46, "cells_found_to_trap_one_hole_stably_with_nothing_added_in_hse06": "6 of 6", "level_of_that_hole_above_valence_edge_in_hse06_ev": {"mean": 0.97, "standard_deviation": 0.1, "sites": 6}, "cells_found_to_trap_one_electron_stably_with_nothing_added_in_hse06": "6 of 6", "level_of_that_electron_above_valence_edge_in_hse06_ev": {"mean": 4.03, "standard_deviation": 0.15, "sites": 6}}, "run_times": ["a batch of r²SCAN relaxations in our DFT code, 114 runs (105 to 106 atoms): 13 to 901 s each on 16 vCPUs (AMD EPYC, Intel Xeon).", "a batch of HSE06 relaxations in our DFT code, 33 runs (105 to 106 atoms): 52 to 1,010 s each on 16 vCPUs (AMD EPYC).", "a batch of HSE06 single points in our DFT code, 3 runs (106 atoms): 38 to 166 s each on 16 vCPUs (AMD EPYC).", "a further r²SCAN relaxation in our DFT code, 3 runs (106 atoms): 45 to 89 s each on 8 vCPUs (Intel Xeon).", "a further HSE06 relaxation in our DFT code, 2 runs (106 atoms): 253 to 300 s each on 16 vCPUs (Intel Xeon).", "a further r²SCAN relaxation in our DFT code (106 atoms): 37 s on 16 vCPUs (Intel Xeon).", "a further HSE06 relaxation in our DFT code: 96 s on 8 vCPUs (Intel Xeon)."]}